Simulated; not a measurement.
{"formula": "Ba2TmCu4O8", "space_group": "Cmmm", "property": "Bader charges", "method": {"name": "r²SCAN, with Bader's analysis of the density", "program": "our DFT code", "known_error": "In our tests on ten compounds of lanthanides with 4f in the core, our DFT code's charge on the lanthanide was 0.03 to 0.08 e higher than VASP's, and no other element's differed by more."}, "notes": ["Sites are numbered by element in the order of the structure's list, and are given only where an element's atoms differ by 0.05 e or more.", "A Bader charge is not an oxidation state: in a salt it's usually smaller, and in an alloy it also counts how the atoms share the space.", "Our own script averages the atoms' charges, and gives any maximum of the density on a bond between two like atoms of a non-metal or metalloid to those atoms.", "Electrons between the atoms, as in an electride, count as an atom's unless the density has a maximum there.", "The remaining notes are on the crystal's structure and ground state.", "Tm is calculated as trivalent, with its 4f electrons held in the core, so their moment and levels are left out. Its PAW file is pslibrary's, regenerated with an added f projector that was set by agreement with VASP.", "Without a U, r²SCAN can turn an insulating oxide or halide with moments into a metal.", "r²SCAN can give a metal moments that are too large, or that the real one lacks, and can choose the wrong order."], "values": {"mean_charges_e": {"Ba": 1.56, "Tm": 2.22, "Cu": 1.11, "O": -1.22}, "charges_of_unlike_sites_e": {"O1": -1.28, "O2": -1.28, "O3": -1.08, "O4": -1.25}, "mean_basin_volumes_Å3": {"Ba": 22.1, "Tm": 11.8, "Cu": 11.0, "O": 12.4}}, "structure": {"cell": {"a": 3.842, "b": 27.056, "c": 3.832}, "sites": [["Ba", "4i", 0, 0.1346, 0], ["Tm", "2a", 0, 0, 0], ["Cu", "4j", 0, 0.2873, 0.5], ["Cu", "4j", 0, 0.4404, 0.5], ["O", "4i", 0, 0.4488, 0], ["O", "4j", 0, 0.0511, 0.5], ["O", "4j", 0, 0.2181, 0.5], ["O", "4j", 0, 0.3546, 0.5]], "relaxed_in": "r²SCAN", "starting_structure": "a calculated one from the Materials Project"}, "ground_state": {"method": "r²SCAN", "program": "our DFT code", "energy_above_hull_meV_per_atom": 0, "magnetic_order_without_4f_moments": "antiferromagnetic"}, "run_times": {"this_property": ["Our DFT code, r²SCAN single point with Bader charges (30 atoms, 242 k-points, spin-polarised): 82 s on 16 vCPUs (AMD EPYC)."]}}